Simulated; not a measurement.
{"formula": "K3YF6", "space_group": "P2_1/c", "property": "the phonon spectrum, its stability, and the vibrational entropy and zero-point energy", "method": {"name": "harmonic phonons, starting from the crystal as relaxed in r²SCAN", "program": "dft", "settings": {"functional": "r2SCAN"}, "run_in": "r²SCAN", "as_run": ["Harmonic phonons with r²SCAN, by frozen waves at 8 distinct wavevectors, interpolated by phonopy from a superlattice that is at least 12 Å across. The LO–TO splitting is from Born charges and ε∞ found by perturbation theory with r²SCAN."], "by_quantity": ["standard entropy: r²SCAN, harmonic, at 298 K", "heat capacity: r²SCAN, harmonic, at constant volume, at 298 K", "highest phonon at Γ without LO–TO splitting: r²SCAN, harmonic"], "in_general": "Force constants come from frozen waves, after relaxing the crystal again if the functional is another, and the LO–TO splitting from Born charges. Anharmonicity is left out, so a structure that heat keeps stable can have imaginary modes. Soft modes depend strongly on the cell, and therefore on the functional. Nine in ten simple crystals' entropies lie within 6% of measured ones (76 tests; CRC Handbook; Robie and Hemingway, 1995). The DFT code gives the forces and Born charges. Our own scripts find the force constants and frequencies at the calculated wavevectors. phonopy interpolates between them, and the scripts sum over its modes."}, "notes": ["Harmonic phonons with r²SCAN, by frozen waves at 8 distinct wavevectors, interpolated by phonopy from a superlattice that is at least 12 Å across. The LO–TO splitting is from Born charges and ε∞ found by perturbation theory with r²SCAN.", "Dispersion: every mode's frequency in cm⁻¹ along three lines from Γ, in the reciprocal axes of the conventional cell, up to the wave that doubles the primitive cell. A point with * is interpolated. At ζ = 0 the modes have the field of a long wave along that line."], "values": {"has_no_imaginary_phonon_by_r²SCAN": true, "lowest_optical_phonon_at_Γ_(negative_if_imaginary)_by_r²SCAN_in_cm⁻¹": 36, "highest_phonon_at_Γ_without_the_LO_shift_by_r²SCAN_in_cm⁻¹": 464, "lowest_phonon_among_the_waves_that_double_the_cell_(negative_if_imaginary)_by_r²SCAN_in_cm⁻¹": 11, "most_imaginary_phonon_(negative_or_0_if_there_is_none)_by_r²SCAN_in_cm⁻¹": 0, "top_of_the_phonon_spectrum_by_r²SCAN_in_cm⁻¹": 470, "mean_phonon_frequency_by_r²SCAN_in_cm⁻¹": 193, "ratio_of_the_lowest_phonon_gap's_upper_edge_to_its_lower_(1_if_there_is_no_gap)_by_r²SCAN": 1.4, "zero-point_energy_by_r²SCAN_in_meV_per_atom": 36.0, "vibrational_entropy_at_298_K_by_r²SCAN_in_J/(K·mol_of_atoms)": 33.1, "harmonic_heat_capacity_at_298_K_by_r²SCAN_in_J/(K·mol_of_atoms)": 22.7}, "structure": {"cell": {"a": 6.291, "b": 6.57, "c": 10.805, "beta": 124.17}, "sites": [["K", "2a", 0, 0, 0], ["K", "4e", 0.2224, 0.0556, 0.7426], ["Y", "2d", 0.5, 0, 0.5], ["F", "4e", 0.1706, 0.1786, 0.4496], ["F", "4e", 0.2507, 0.7328, 0.4225], ["F", "4e", 0.3965, 0.0643, 0.2751]], "relaxed_in": "r²SCAN", "starting_structure": "a calculated one from the Materials Project"}, "notes_on_the_results": {"notes": ["Stability: no mode is imaginary at the wavevectors that were calculated, and the interpolation finds none between them, though it can miss a weak instability to a uniform strain. But the mode of 11 cm⁻¹ at q = (1/2, 0, 0) is within the calculation's noise of zero, and so might be imaginary. Here q is in the reciprocal axes of the conventional cell.", "At Γ the optical modes are at 36, 46, 53, 57, 72, 74, 79, 82, 92, 98, 100, 102, 106, 108, 112, 112, 119, 129, 132, 132, 139, 146, 147, 149, 156, 157, 159, 163, 164, 176, 176, 181, 192, 193, 197, 206, 211, 219, 219, 220, 224, 227, 232, 241, 244, 364, 372, 374, 375, 378, 383, 397, 399, 402, 414, 462 and 464 cm⁻¹. That is without the field of a longitudinal wave, with which the highest is 470 cm⁻¹. No mode elsewhere is higher.", "On the zone's boundary, where a wave doubles the cell, the lowest mode at each point is 11 cm⁻¹ at q = (1/2, 0, 0), 32 cm⁻¹ at q = (0, 1/2, 1/2), 32 cm⁻¹ at q = (0, 0, 1/2), 32 cm⁻¹ at q = (1/2, 1/2, 1/2), 37 cm⁻¹ at q = (1/2, 0, 1/2), 37 cm⁻¹ at q = (1/2, 1/2, 0) and 41 cm⁻¹ at q = (0, 1/2, 0). The softest has 70% of its kinetic energy on F and 30% on K. F moves furthest.", "Branches, with each element's share of their kinetic energy: 48 from 0 to 259 cm⁻¹ (54% F, 37% K); 12 from 363 to 470 cm⁻¹ (86% F, 14% Y). The gap between them is 104 cm⁻¹ wide, and the frequency of its upper edge is 1.40 times that of its lower edge.", "The mean frequency is 193 cm⁻¹. By element it is 130 for K, 196 for Y and 225 for F. At 298 K the root-mean-square displacement along one axis, averaged over all directions, is 0.158 Å for K, 0.114 Å for Y and 0.187 Å for F. No displacement here counts as a value, and each may be far off, since they rest on a mode that is too near zero beside the calculation's noise.", "The zero-point energy is 36.0 meV per atom, and the vibrational free energy, with it, is −18 meV per atom at 298 K, −150 at 600 K and −384 at 1000 K. At 298 K the entropy is 33.1 and the heat capacity at constant volume 22.7 J/(K·mol of atoms), which is 91% of 3R. These leave out anharmonicity and thermal expansion.", "Along (ζ, 0, 0), ζ = 0: 0 (×3), 36, 48, 53, 57, 72, 74, 79, 82, 93, 98, 100, 102, 106, 108, 112, 119, 122, 129, 132, 138, 139, 146, 147, 149, 157, 159, 160, 163, 168, 176, 180, 181, 193, 193, 197, 210, 211, 219, 219, 224, 227, 232, 241, 244, 256, 364, 372, 375, 378, 380, 387, 397, 399, 414, 462, 464, 470; ζ = 1/4*: 30, 31, 38, 46, 51, 56, 60, 64, 74, 80, 81, 85, 89, 98, 102, 103, 107, 111, 121, 122, 124, 134, 134, 140, 142, 147, 159, 159, 160, 164, 168, 169, 176, 177, 179, 195, 196, 197, 207, 212, 213, 216, 217, 218, 237, 244, 251, 255, 365, 369, 375, 379, 381, 384, 386, 404, 429, 460, 464, 467; ζ = 1/2: 11, 44, 45, 45, 53, 54, 57, 64, 73, 75, 81, 93, 99, 100, 101, 102, 106, 114, 117, 124, 131, 131, 135, 143, 143, 147, 153, 154, 157, 164, 167, 171, 176, 178, 180, 187, 198, 202, 208, 208, 211, 211, 213, 216, 241, 248, 253, 254, 366, 368, 378, 378, 379, 380, 384, 395, 447, 456, 465, 466.", "Along (0, ζ, 0), ζ = 0: 0 (×3), 40, 46, 53, 57, 72, 74, 82, 83, 92, 98, 100, 102, 106, 108, 112, 118, 119, 129, 132, 132, 139, 147, 147, 149, 156, 157, 159, 164 (×2), 176, 178, 182, 192, 197, 206, 211, 219, 219, 220, 224, 227, 230, 238, 241, 247, 364, 372, 374, 375, 383, 395, 399, 402, 413, 462, 464, 464; ζ = 1/4*: 27, 29, 44, 47, 53, 58, 61, 71, 72, 72, 80, 80, 92, 99, 102, 109, 111, 112, 117, 123, 125, 133, 135, 138, 143, 143, 153, 153, 158, 164, 170, 171, 175, 180, 182, 190, 197, 198, 210, 212, 217, 218, 222, 226, 229, 239, 246, 248, 365, 367, 376, 380, 386, 388, 394, 406, 421, 457, 464, 464; ζ = 1/2: 41 (×2), 44 (×2), 60 (×2), 65 (×2), 75 (×2), 79 (×2), 92 (×2), 107 (×2), 115 (×2), 119 (×2), 125 (×2), 139 (×2), 149 (×2), 153 (×2), 160 (×2), 165 (×2), 181 (×2), 187 (×2), 194 (×2), 210 (×2), 218 (×2), 219 (×2), 238 (×2), 247 (×2), 366 (×2), 379 (×2), 391 (×2), 393 (×2), 443 (×2), 465 (×2).", "Along (0, 0, ζ), ζ = 0: 0 (×3), 36, 53, 57, 65, 72, 74, 79, 91, 93, 98, 100, 102, 106, 108, 112, 115, 119, 129, 132, 139, 146, 147, 147, 149, 157, 159, 159, 163, 165, 176, 177, 181, 193, 197, 205, 209, 211, 219, 219, 224, 226, 232, 240, 241, 244, 364, 372, 375, 378, 379, 397, 397, 399, 414, 460, 462, 464; ζ = 1/4*: 17, 21, 37, 38, 45, 50, 57, 70, 73, 87, 89, 94, 98, 100, 106, 108, 110, 115, 117, 121, 127, 129, 138, 142, 143, 148, 149, 154, 157, 158, 166, 171, 175 (×2), 184, 194, 197, 198, 209, 218, 219, 221, 223, 227, 230, 238, 239, 243, 364, 370, 375, 379, 380, 387, 397, 399, 427, 456, 463, 464; ζ = 1/2: 32 (×2), 40 (×2), 43 (×2), 62 (×2), 77 (×2), 87 (×2), 104 (×2), 111 (×2), 116 (×2), 119 (×2), 130 (×2), 137 (×2), 142 (×2), 146 (×2), 158 (×2), 173 (×2), 174 (×2), 190 (×2), 196 (×2), 214 (×2), 221 (×2), 226 (×2), 232 (×2), 240 (×2), 366 (×2), 378 (×2), 381 (×2), 398 (×2), 444 (×2), 464 (×2)."]}, "run_times": {"this_calculation": ["r²SCAN single point, 37 runs (20 atoms, 32 k-points): 12 to 14 s each on 4 vCPUs (AMD EPYC), summing to 8.1 min.", "r²SCAN single point, 109 runs (40 atoms, 16 k-points): 9 to 34 s each on 16 vCPUs, summing to 21 min.", "r²SCAN DFPT permittivity and Born charges with their ground state (20 atoms, 24 k-points, further k-points of its own for the field's response): 15 s on 16 vCPUs (Intel Xeon).", "phonopy, phonon spectrum and thermal properties from given force constants (20 atoms): 5 s on 4 vCPUs (AMD EPYC).", "phonopy, phonon dispersion from given force constants (20 atoms): 1 s on 4 vCPUs (AMD EPYC).", "Together these used 6.3 vCPU-hours."]}}